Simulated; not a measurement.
{"formula": "V2NiAu", "space_group": "P4/mmm", "property": "Bader charges", "method": {"name": "r²SCAN, with Bader's analysis of the density", "program": "our DFT code", "known_error": "In our tests on over 100 crystals, our DFT code's and VASP's mean charges of an element differed by 0.01 e in the median, and by about 0.3 e at most, in perchlorates, where our DFT code's match a calculation with all the electrons."}, "notes": ["A Bader charge is not an oxidation state: in a salt it's usually smaller, and in an alloy it also counts how the atoms share the space.", "Our own script averages the atoms' charges, and gives any maximum of the density on a bond between two like atoms of a non-metal or metalloid to those atoms.", "Electrons between the atoms, as in an electride, count as an atom's unless the density has a maximum there.", "The values leave out spin–orbit coupling.", "The remaining notes are on the crystal's structure and ground state.", "r²SCAN can give a metal moments that are too large, or that the real one lacks, and can choose the wrong order."], "values": {"mean_charges_e": {"V": 0.87, "Ni": -0.4, "Au": -1.33}, "mean_basin_volumes_Å3": {"V": 10.8, "Ni": 13.0, "Au": 19.9}}, "structure": {"cell": {"a": 3.686, "c": 4.016}, "sites": [["V", "2e", 0, 0.5, 0.5], ["Ni", "1a", 0, 0, 0], ["Au", "1c", 0.5, 0.5, 0]], "relaxed_in": "r²SCAN", "starting_structure": "a calculated one from the Alexandria database"}, "ground_state": {"method": "r²SCAN", "program": "our DFT code", "energy_above_hull_meV_per_atom": 75, "magnetic_order": "antiferromagnetic"}, "run_times": {"this_property": ["Our DFT code, r²SCAN single point with Bader charges (4 atoms, 3,718 k-points, spin-polarised): 43 s on 16 vCPUs (AMD EPYC)."]}}